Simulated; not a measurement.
{"formula": "Tl2SeS", "space_group": "Fmmm", "property": "band gap", "method": {"name": "HSE06, without phonons or spin–orbit coupling, but for the values that name the coupling", "program": "dft", "known_error": "In our tests on 27 semiconductors to which it gave under 1 eV, HSE06 missed the measured gap by 0.2 eV on average."}, "notes": ["HSE06's band edges were sought on its k-mesh, at points where the ground state's bands lie at or near their edges, and where its own levels pointed to a narrower gap. So a place that symmetry doesn't fix is usually taken from those bands, and is only rough.", "The change that spin–orbit coupling makes to the gap is from HSE06 made self-consistent with it.", "Coordinates of k are in the reciprocal axes of the conventional cell."], "values": {"band_gap_eV": 0.69, "gap_type": "indirect", "valence_top_at": "zone-boundary point k = (0, 1, 1)", "conduction_bottom_at": "near k = (0.26, 0, 1)", "least_direct_gap_eV": 1.28, "least_direct_gap_at": "zone-boundary point k = (0, 1, 1)", "band_gap_with_spin_orbit_eV": 0.66, "least_direct_gap_with_spin_orbit_eV": 1.04}, "structure": {"cell": {"a": 6.95, "b": 11.234, "c": 11.111}, "sites": [["Tl", "8f", 0.25, 0.25, 0.25], ["Tl", "8g", 0.2453, 0, 0], ["Se", "8i", 0, 0, 0.3185], ["S", "8h", 0, 0.1724, 0]], "relaxed_in": "r²SCAN+rVV10", "starting_structure": "a calculated one from the Materials Project"}, "ground_state": {"method": "r²SCAN+rVV10", "program": "dft", "energy_above_hull_meV_per_atom": 4, "band_gap_eV": 0.3, "band_gap_with_spin_orbit_eV": 0.28, "magnetic_order": "none"}, "run_times": {"this_property": ["HSE06 single point with band energies, 2 runs (8 atoms): 11 s (4×4×4 k-mesh, bands at 5 k-points) and 12 s (3×3×3 k-mesh, bands at 2 k-points) on 16 vCPUs.", "HSE06+SOC single point with band energies (8 atoms, 3×3×3 k-mesh, bands at 2 k-points): 68 s on 16 vCPUs (Intel Xeon 6975P-C).", "Together these used 24 vCPU-minutes."]}}